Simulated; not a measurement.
{"formula": "Na3In3GeO8", "space_group": "R-3m", "property": "refractive index and optical absorption", "method": {"name": "r²SCAN by independent particles, moved to HSE06's gap, without excitons, local fields, phonons or spin–orbit coupling", "program": "dft", "known_error": "In our tests on 54 crystals with direct gaps over 1.2 eV, it missed the refractive index measured below the gap by 3% on average, while Abbe numbers were about a quarter too high, and absorption near the edge was often only half the measured."}, "notes": ["The onsets share the error of HSE06's gap. In our tests on 31 oxides and halides of Zn, Cd, Ga, In, Ge, Sn or Sb, HSE06's gap was nearly always narrower than the measured one, by 0.55 eV on average.", "The remaining notes are on the crystal's structure and ground state.", "The gap in r²SCAN is typically 20 to 30% too narrow, by our tests."], "values": {"refractive_index_at_long_wavelengths": 1.81, "electronic_permittivity": 3.29, "refractive_index_at_589_nm": 1.85, "refractive_index_at_589_nm_by_polarisation": {"across c": 1.88, "along c": 1.78}, "birefringence_at_long_wavelengths": 0.098, "birefringence_at_589_nm": 0.106, "abbe_number": 33, "onset_of_direct_absorption_at_1_per_μm_eV": 4.36, "onset_above_band_gap_eV": 0.61, "onset_of_direct_absorption_at_10_per_μm_eV": 4.85, "direct_absorption_at_589_nm_per_μm": 0, "efficiency_of_an_ideal_solar_cell_0.5_μm_thick_by_direct_absorption_percent": 0.0}, "structure": {"cell": {"a": 6.32, "c": 16.417}, "sites": [["Na", "9d", 0.5, 0, 0.5], ["In", "9e", 0.5, 0, 0], ["Ge", "3a", 0, 0, 0], ["O", "6c", 0, 0, 0.2629], ["O", "18h", 0.1483, 0.8517, 0.0651]], "relaxed_in": "r²SCAN", "starting_structure": "a calculated one from the Alexandria database"}, "ground_state": {"method": "r²SCAN", "program": "dft", "energy_above_hull_meV_per_atom": 34, "magnetic_order": "none"}, "notes_on_the_results": {"notes": ["Every transition is moved up by 0.99 eV, which makes the least direct gap 3.76 eV, as in HSE06. That is also its band gap.", "The transition across r²SCAN's least direct gap, at Γ, is forbidden or nearly so: its Kane energy 2|p|²/m is under 0.01 eV. The first transition at that point whose mean Kane energy is 1 eV or more lies 0.61 eV higher.", "Direct absorption that is under 1 per μm, but can still matter in a thick piece, begins at the least direct gap of 3.76 eV.", "The polarisations' onsets lie close together: their spread, from where one reaches 1 per μm to where all do, is 0.04 eV.", "Up to 11 eV, the mean ε₂, smoothed by 0.1 eV, has peaks of 2.0 at 7.2 eV, 2.5 at 8.0 eV, 3.6 at 9.3 eV and 3.2 at 10.4 eV."]}, "run_times": {"this_property": ["HSE06 single point (15 atoms, 4×4×4 k-mesh): 22 s on 16 vCPUs (Intel Xeon).", "r²SCAN single point with independent-particle optics (15 atoms, 108 k-points, 107 bands, k·p interpolation between the k-points): 63 s on 4 vCPUs (Intel Xeon).", "r²SCAN single point with independent-particle optics (15 atoms, 108 k-points, 1 k-point for the optics, 24 empty bands): 18 s on 4 vCPUs (Intel Xeon).", "Together these used 11 vCPU-minutes."]}}